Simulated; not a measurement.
{"formula": "CoW(PO4)2", "space_group": "P2_1/m", "property": "magnetic ground state among collinear orders", "method": {"name": "r²SCAN+U (U = 2.3 eV on Co and 3 eV on W)", "program": "dft", "known_error": "On oxides and halides with a U in our tests, it told rightly whether a magnet has a net moment or is an antiferromagnet in 158 of 184, missed measured ordered moments by 0.3 μB on average, and gave an order to 10 of 11 that really have none. Its competing phases and elements may have used one too. Put on one zero, their energies agreed within 0.13 meV per atom in nine of ten, but about one magnetic run in fifty ended in another state."}, "notes": ["The moments are spins alone, and a site's is that within a sphere whose radius is about 0.4 of its atom's shortest bond. That holds only a third to three quarters of a 4d or 5d ion's spin.", "The values with spin–orbit coupling rest on a further run, with no atom moved and the spins started along c. All the others leave it out.", "The gap in r²SCAN+U may be too narrow, but a U on Mo or W can also open a gap in a crystal that is really a metal.", "The magnetic orders were compared without spin–orbit coupling, which is strong on W, and can change which is lowest."], "caution": "Some of these results are doubtful; see the notes after them.", "structure": {"cell": {"a": 4.842, "b": 5.881, "c": 9.991, "beta": 91.99}, "sites": [["Co", "2e", 0.0782, 0.25, 0.2173], ["W", "2e", 0.4293, 0.25, 0.7203], ["P", "2e", 0.6076, 0.25, 0.4113], ["P", "2e", 0.8722, 0.25, 0.9103], ["O", "2e", 0.1766, 0.25, 0.8807], ["O", "2e", 0.3004, 0.25, 0.3887], ["O", "2e", 0.692, 0.25, 0.5588], ["O", "2e", 0.8283, 0.25, 0.0576], ["O", "4f", 0.2536, 0.5434, 0.6626], ["O", "4f", 0.2855, 0.5514, 0.1668]], "relaxed_in": "r²SCAN+U (U = 2.3 eV on Co and 3 eV on W)", "starting_structure": "a calculated one from the Materials Project"}, "values": {"magnetic_order": "antiferromagnetic", "kind_of_order_is_decided_in_this_method": true, "net_moment_μB_per_formula_unit": 0.0, "site_moments_μB": {"Co": [2.58, -2.58], "W": [0.96, -0.96]}, "with_spin_orbit": {"sizes_of_spin_moments_μB": {"Co": 2.57, "W": 0.94}}, "without_it_on_the_same_k_points": {"sizes_of_spin_moments_μB": {"Co": 2.58, "W": 0.96}}, "list_of_orders": [{"order": "the ground state's order (spins opposed in all of the Co–W pairs at 3.82 Å, all at 3.90 Å, none at 5.25 Å and all of the Co–Co pairs at 5.28 Å)", "energy_meV_per_magnetic_atom": -18.7}, {"order": "spins opposed in all of the Co–W pairs at 3.82 Å, all at 3.90 Å, none at 5.25 Å and none of the Co–Co pairs at 5.28 Å", "energy_meV_per_magnetic_atom": -18.3}, {"order": "spins opposed in all of the Co–W pairs at 3.82 Å, all at 3.90 Å, all at 5.25 Å and all of the Co–Co pairs at 5.28 Å", "energy_meV_per_magnetic_atom": -16.6}, {"order": "Co opposed to W (spins opposed in all of the Co–W pairs at 3.82 Å, all at 3.90 Å, all at 5.25 Å and none of the Co–Co pairs at 5.28 Å)", "energy_meV_per_magnetic_atom": -16.3}, {"order": "parallel spins", "energy_meV_per_magnetic_atom": 0}]}, "ground_state": {"method": "r²SCAN+U", "program": "dft", "energy_above_hull_meV_per_atom": 56}, "notes_on_the_results": {"notes": ["By their coarse meshes of k-points, the list's energies can be several meV off.", "The lowest calculated mixture of competing phases rests on the fitted energy of W, with which that metal's compounds are usually off by 0.1 eV for each of its atoms, and seldom by over 0.3. Alloys and other metal-rich compounds of W are left out in r²SCAN+U, and one of them might lower the mixture.", "Spins are opposed in all of the Co–W pairs at 3.82 Å and in all at 3.90 Å. The spins form alternating (010) layers, 2.9 Å apart.", "This is the lowest state found from 27 collinear starts. The list's distances and energies, per Co or W atom, are from rougher runs with fewer k-points, on the structure relaxed from parallel spins. With the full k-points, and relaxed only where that promised a gain, this state lies 18.7 meV per Co or W atom below parallel spins. Relaxing this order promised next to no gain, so its structure is the one to which the parallel start relaxed. The list leaves out further states, from −13.6 up.", "The electrons with a U may settle in several states, and this is the lowest that a search found in this cell."]}}